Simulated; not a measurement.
{"formula": "HoCuS2", "space_group": "Pnma", "property": "point defect", "of": {"defect": "Cl on S's site", "site": ["S", "4c", 0.2965, 0.25, 0.258]}, "method": {"name": "HSE06 supercell at one k-point, with the atoms held where r²SCAN left them after a search in PBEsol, and corrected for its size", "program": "VASP 6.6.1, with our DFT code for the band gap and the permittivities, and pydefect 0.10.1 for the correction"}, "notes": ["Only the nearest neighbours are listed, so longer bonds may be left out.", "The remaining notes are on the crystal's structure and ground state.", "Ho is calculated as trivalent, with its 4f electrons held in the core, so their moment and levels are left out. Its PAW file is pslibrary's, regenerated with an added f projector that was set by agreement with VASP.", "r²SCAN puts Cu's and Ag's filled d levels too high, so such a compound's gap is typically 0.6 to 1.1 eV too narrow, and can close."], "caution": "Some of these results are doubtful; see the notes after them.", "values": {"host_band_gap_eV": 2.63, "stable_charges": null, "transition_levels": [{"charges": "+1/-1", "above_valence_band_eV": null, "below_conduction_band_eV": null}]}, "structure": {"cell": {"a": 13.345, "b": 3.925, "c": 6.225}, "sites": [["Ho", "4c", 0.1342, 0.25, 0.0009], ["Cu", "4c", 0.4562, 0.25, 0.1225], ["S", "4c", 0.2965, 0.25, 0.258], ["S", "4c", 0.4606, 0.25, 0.7452]], "relaxed_in": "r²SCAN", "starting_structure": "a measured one from the Crystallography Open Database"}, "ground_state": {"method": "r²SCAN", "program": "our DFT code", "energy_above_hull_meV_per_atom": 0, "magnetic_order_without_4f_moments": "none"}, "notes_on_the_results": {"notes": ["Charges from +1 to −3 were calculated, in a supercell of 64 atoms whose images lie 10.0 Å apart. There, at one mean-value k-point, away from Γ, VASP relaxed 20 defect structures with PBEsol, and then, with r²SCAN, the best at each charge that the defect held. A relaxation stops, often at its first step in the second functional, once it is predicted to gain under 4 meV more in the first or 8 meV in the second, and that gain is counted. One that runs out of steps may have up to 50 meV left. The size correction (after Kumagai and Oba) uses a static permittivity of 13.4 to 16.3 by axis. Of two sites it is on the one that is lowest at a charge of +1, by 0.39 eV in PBEsol. Its other charges were started only there, and on another site its levels may differ.", "VASP then ran HSE06 on two of the defect's structures and on the perfect cell, with the atoms held. Those are the states that were stable in r²SCAN or might become so, and the hybrid hasn't tested any other charge. The valence-band top is the perfect cell's highest level, moved by r²SCAN's step from its k-point to the true top, and the gap of 2.6 eV is HSE06's by our DFT code. The 4f electrons of Ho are held in the core, so any band edge, level or trapping that they would bring is left out.", "As the Fermi level rises through the gap, the defect's charge seems to go from +1 to −1. (+1/−1) isn't settled: at a charge of 0, the search for a trapped electron found only one that has at most a quarter of its orbital on any one atom, and whose depth this method can't give. Whatever that state's energy, the charges +1 and −1 cross 2.56 eV above the valence-band top and 0.07 eV below the conduction-band bottom, so the donor level is at least that deep. The charge of −1 may not be stable at all, since the state at a charge of 0 may lie lower.", "Counting from the valence-band top, the study from r²SCAN's energies, in the same gap, has (+1/−1) unsettled at 2.56 eV.", "At a charge of +1, it has 3 Ho at 2.75 to 2.80 Å and 1 Cu at 3.02 Å, where S had 1 Cu at 2.29 Å and 3 Ho at 2.64 to 2.69 Å. At a charge of −1, it has 3 Ho at 2.65 to 2.74 Å and 1 Cu at 3.19 Å, where S had 1 Cu at 2.29 Å and 3 Ho at 2.64 to 2.69 Å, and lies 0.9 Å off the site.", "HSE06 often makes so wide a gap too narrow, by a few tenths of an eV or, in the widest, by over 2 eV, so levels may lie further from one edge or both than is given, and one just inside the true gap may be missed."], "on_the_method": {"known_error": "Twenty donors' levels were 0.13 eV from measured ones on average, but the eight deeper than 0.1 eV were 0.3 off and the worst 1.2."}}, "run_times": {"this_property": ["Our DFT code, r²SCAN single point (16 atoms, 30 k-points): 13 s on 4 vCPUs (AMD EPYC).", "Our DFT code, HSE06 single point with band energies (16 atoms, 30 k-points, bands at 4 k-points): 3.0 min on 16 vCPUs (AMD EPYC).", "Our DFT code, r²SCAN single point with band energies (16 atoms, 64 k-points, bands at 4 k-points): 20 s on 4 vCPUs (AMD EPYC).", "Our DFT code, r²SCAN DFPT Γ-point phonons, permittivity and Born charges with their ground state (16 atoms, 48 k-points, 384-point k-mesh for the field's response in a reduced basis): 8.2 min on 16 vCPUs (AMD EPYC).", "pydefect, finite-size charge corrections, 29 runs: 2 to 4 s each on 4 vCPUs (AMD EPYC), summing to 71 s.", "Its runs, timed or not, include those on the perfect crystal, and the semilocal search for the defect's structures."]}}